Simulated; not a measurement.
{"formula": "HfIr6Zn5", "space_group": "Cmmm", "property": "relaxed structure and formation energy", "method": {"name": "r²SCAN", "program": "our DFT code", "known_error": "On alloys and other crystals with few anions or none in our tests, it missed measured formation enthalpies by 0.05 eV per atom and volumes by 1.5% on average. Its competing phases and elements may have used any of our builds. Put on one zero, their energies agreed within 0.13 meV per atom in nine of ten, but about one magnetic run in fifty ended in another state."}, "notes": ["A learned potential took the relaxation's first steps, and DFT finished it. No distortion of lower symmetry was looked for, except any that an order of spins or orbitals brings, so the crystal may be unstable against one.", "The values with spin–orbit coupling rest on a further run, with no atom moved. All the others leave it out. In our tests on six compounds, our DFT code and VASP differed by 0.01 eV per atom on average in the coupling's effect on the formation energy.", "The hull is built from a list of measured and predicted phases of these elements, in the same method. Most of those were relaxed by a learned potential and then loosely by DFT, which in a few left the potential's cell as it was.", "In our tests the cohesive energies of 22 transition metals missed by 0.4 eV per atom on average, and a compound carries its elements' errors in proportion.", "The states at the Fermi level are averaged over about 0.1 eV.", "A label such as Ir1 counts that element's sites, in the structure's order.", "The formation energy is relative to hcp Hf, fcc Ir and hcp Zn.", "Our list of phases has no other structure of this formula, so none was compared."], "values": {"formation_energy_eV_per_atom": -0.409, "energy_above_hull_meV_per_atom": 62, "cohesive_energy_eV_per_atom": 5.11, "band_gap_eV": 0.0, "states_at_fermi_level_per_eV_per_atom": 0.36, "unenhanced_sommerfeld_coefficient_mJ_per_K2_per_mol_of_atoms": 0.86, "density_g_per_cm3": 16.24, "volume_Å3_per_atom": 14.14, "magnetic_order": "none", "formation_energy_with_spin_orbit_eV_per_atom": -0.391, "band_gap_with_spin_orbit_eV": 0.0, "states_at_fermi_level_with_spin_orbit_per_eV_per_atom": 0.39, "dimensions_of_bonding": 3, "is_polar": false, "nearest_neighbours_Å": {"Ir–Zn": 2.57, "Hf–Ir": 2.68}, "neighbours": {"Hf": "8 Ir (4 at 2.68 and 4 at 2.70 Å) and 6 Zn (4 at 3.03 and 2 at 3.06 Å)", "Ir1": "6 Zn (2 at 2.57, 2 at 2.60 and 2 at 2.66 Å), 2 Hf at 2.68 Å and 5 Ir (1 at 2.91 and 4 at 3.09 Å)", "Ir2": "7 Zn at 2.59 to 2.67 Å, 1 Hf at 2.70 Å and 6 Ir at 2.96 to 3.12 Å", "Zn1": "8 Ir (4 at 2.60 and 4 at 2.67 Å), 4 Zn at 3.02 Å and 2 Hf at 3.06 Å", "Zn2": "8 Ir (2 at 2.62 and 6 at 2.66 Å), 2 Hf at 3.03 Å and 4 Zn (2 at 3.06 and 2 at 3.07 Å)", "Zn3": "8 Ir (2 at 2.57, 2 at 2.59 and 4 at 2.63 Å) and 6 Zn (2 at 3.02, 2 at 3.06 and 2 at 3.08 Å)"}, "lowest_mixture_of_other_formulas": [{"formula": "Ir4Zn9", "space_group": "I4/mmm", "share_of_atoms": 0.433, "formation_energy_eV_per_atom": -0.305, "structure_is_from": "our own calculations"}, {"formula": "HfIr3", "space_group": "Pm-3m", "share_of_atoms": 0.333, "formation_energy_eV_per_atom": -0.848, "structure_is_from": "the Materials Project"}, {"formula": "IrZn", "space_group": "C2/m", "share_of_atoms": 0.233, "formation_energy_eV_per_atom": -0.24, "structure_is_from": "OQMD"}], "energy_above_that_mixture_meV_per_atom": 62}, "structure": {"cell": {"a": 4.311, "b": 12.875, "c": 6.112}, "sites": [["Hf", "2a", 0, 0, 0], ["Ir", "4l", 0, 0.5, 0.2616], ["Ir", "8n", 0, 0.1714, 0.255], ["Zn", "2d", 0, 0, 0.5], ["Zn", "4i", 0, 0.335, 0], ["Zn", "4j", 0, 0.3353, 0.5]], "relaxed_in": "r²SCAN", "before_relaxation": {"source": "a calculated one from the Alexandria database", "space_group": "Cmmm", "cell": {"a": 4.346, "b": 12.982, "c": 6.196}, "sites": [["Hf", "2a", 0, 0, 0], ["Ir", "4l", 0, 0.5, 0.2606], ["Ir", "8n", 0, 0.1709, 0.2541], ["Zn", "2d", 0, 0, 0.5], ["Zn", "4i", 0, 0.335, 0], ["Zn", "4j", 0, 0.3348, 0.5]]}}, "notes_on_the_results": {"notes": ["No lower state came from starting with parallel spins."]}, "run_times": {"relaxation_and_ground_state": ["The learned potential PET-MAD, first guess at the structure, which DFT may not use (12 atoms): 12 s on 4 vCPUs (Intel Xeon).", "Our DFT code, r²SCAN single point, 4 runs (12 atoms): from 15 s (192 k-points, light settings) to 29 s (192 k-points, spin-polarised, light settings) on 4 vCPUs (Intel Xeon), summing to 97 s.", "Our DFT code, r²SCAN single point (12 atoms, 540 k-points): 19 s on 16 vCPUs (Intel Xeon).", "Our DFT code, r²SCAN relaxation, 2 runs (12 atoms): 7 s (216 k-points, 6 steps) and 30 s (540 k-points, 4 steps) on 16 vCPUs.", "Our DFT code, r²SCAN single point with band energies (12 atoms, 270 k-points, bands at 238 k-points): 25 s on 16 vCPUs (Intel Xeon).", "Our DFT code, r²SCAN single point with density of states (12 atoms, 144 k-points, 1,152-point k-mesh for the density of states): 9 s on 16 vCPUs (AMD EPYC).", "Our DFT code, r²SCAN+SOC single point with density of states (12 atoms, 144 k-points, 1,152-point k-mesh for the density of states): 27 s on 16 vCPUs (AMD EPYC).", "Together these used 38 vCPU-minutes."]}}